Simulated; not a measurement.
{"property": "XPS core-level shifts at a defect", "host": "bixbyite In₂O₃", "formula": "In2O3", "space_group": "Ia-3", "defect": "C on a site of O next to W on a site of In", "symbol": "C_O–W_In(+3)", "charge": 3, "series": ["Core-level shifts of W in bixbyite In₂O₃", "Core-level shifts of the host's atoms around a guest on a site of O next to W on a site of In in bixbyite In₂O₃"], "method": "Every value is calculated by DFT, and not measured, in the plane-wave PAW program VASP 6.6.1. The cell has 160 sites, on a lattice from r²SCAN in our DFT code, with one mean-value k-point, a cutoff of 410 eV and the PAW files C, In_d, O and W_sv. The start is the lowest state of this charge in an earlier search of many sites, shapes and spins, in r²SCAN and HSE06. Its relaxation is in the meta-GGA r²SCAN, as a closed shell. That state's bonds, charges and core levels are used to choose at most three atoms, within 5.5 Å of the defect. On that structure, r²SCAN, the screened hybrid HSE06 and the GGA PBEsol give each one's binding energy as the difference of two total energies (ΔSCF), without and with a whole core hole. Its electron leaves the cell, the valence electrons relax, and the atoms and the other core electrons are held. The hole has no spin, and there is no spin–orbit coupling. Such an energy holds a constant of the PAW file, so only its shift is given, from a reference in the same supercell. Our own code aligns each cell with the perfect one by its far atoms' core levels, and takes out the potential of a charged defect's images, as Kumagai and Oba's point charges (Phys. Rev. B 89, 195205) in the crystal's calculated static permittivity. Bader charges are from critic2, with the smooth valence density summed in the whole density's basins, so they can differ from all-electron ones. The warm-ups start from neutral atoms' density, which in a charged cell draws a harmless warning from VASP's mixer (BRMIX).", "definitions": "A positive shift is to a higher binding energy. It's that between two peaks of one sample, with one Fermi level, in the limit of few defects. A defect that moves the Fermi level also moves all the peaks together, which isn't counted. A charged defect's own potential is counted, with no screening by free carriers or by a nearby defect of the other sign. The initial-state part is from the Kohn–Sham core level in the ground state, and the screening part is the rest, which is negative where the electrons screen the hole better than at the reference. The final state is the one that an SCF with a closed shell reached, and there are no satellites, widths or intensities. Few atoms lie beside a dilute defect, so a shift doesn't show that its peak could be seen. A small v is a vacancy.", "lab_check": "This method missed its lab check, whose mark was a mean miss of 25%. On 36 shifts of a host's atom with one or two known bonds changed, r²SCAN's mean miss was 0.63 eV, or 56% of the measured shifts' mean size (59% in HSE06 and 52% in PBEsol). Of the 34 that were measured at 0.3 eV or more, it gave 33 the right sign and 1 almost no shift, but it gave the smaller shift of Si–H in silicon the wrong sign. All are lines of O, C, Si, Ge or As, so no metal's line was checked, and none was measured at a lone defect in a bulk crystal. They are of the same bond at a surface, at an interface or in a film, where its strain, screening and charge differ. Our shift was too large in 13 of the 14 where our defect was charged (mostly O–H), and too small in 15 of the 22 where it was neutral. On 6 shifts between two forms of a guest, mostly in heavily doped or implanted samples, r²SCAN's mean miss was 2.55 eV (89%), with every sign right. Most of that miss is from two shifts in SiO₂ between forms of opposite charge, which it made about 2.5 times too large.", "known_error": "In our tests in r²SCAN, a cell about twice as large moved 35 shifts at 16 charged defects by a mean 0.02 eV (1.5% of their mean size) and at most 0.08, and 12 shifts at 6 neutral ones by a mean 0.04 eV (6%) and at most 0.15, at a deep defect in silicon. A cutoff of 600 eV with harder PAW files for the light elements moved 20 shifts by a mean 0.01 eV (0.7%). Like atoms' core levels in the perfect cells differ by up to 0.04 eV, and mostly by under 0.01, so a shift of under 0.1 eV means little. Searching 61 defects again, with three times the random moves, found a lower state at 7 of their 183 stable charges (4%).", "lines": [{"line": "C 1s", "atom": "C1", "which": "the defect's own C", "neighbours_in_r²SCAN": "1 O at 1.53 Å, 1 W at 1.90 Å and 2 In at 2.39 to 2.42 Å", "Bader_charge_in_r²SCAN_e": -0.58, "against": "the line of C_O(+2) in the same crystal", "no_value": {"r²SCAN": "Its reference gave no value. With the core hole, the electrons didn't pass our tests of convergence."}}, {"line": "W 4f", "atom": "W2", "which": "the defect's own W", "neighbours_in_r²SCAN": "1 C at 1.90 Å and 5 O at 1.95 to 2.04 Å", "Bader_charge_in_r²SCAN_e": 2.6, "against": "the line of W_In(+3) in the same crystal", "note": "With the hole the far atoms feel only part of the charge that they do of a hole in the perfect crystal (73% in PBEsol). So some charge may have fallen towards that hole, or another final state may lie close by, and this shift is less sure.", "shift_eV": {"r²SCAN": -1.31, "HSE06": -1.52, "PBEsol": -1.15}, "agreement_between_methods": "The three methods agree on the sign. They span 0.37 eV, or 28% of their mean size.", "parts_in_r²SCAN_eV": {"initial_state": -1.18, "screening": -0.13}, "alignment_and_images_included_in_r²SCAN_eV": 0.01, "reference_sites_in_r²SCAN": [{"neighbours": "6 O at 1.88 to 2.11 Å", "Bader_charge_e": 3.01}]}, {"line": "O 1s", "atom": "O3", "which": "the O whose bonds the defect changes most, or one of several such, which is on or near a site of its own, 1.5 Å from the nearest part of the defect", "neighbours_in_r²SCAN": "1 C at 1.53 Å, 1 W at 2.01 Å and 1 In at 2.47 Å", "Bader_charge_in_r²SCAN_e": -1.08, "against": "the line of O in the perfect crystal", "shift_eV": {"r²SCAN": 3.02, "HSE06": 3.08, "PBEsol": 2.91}, "agreement_between_methods": "The three methods agree on the sign. They span 0.17 eV, or 6% of their mean size.", "parts_in_r²SCAN_eV": {"initial_state": 3.14, "screening": -0.12}, "alignment_and_images_included_in_r²SCAN_eV": 0.84, "reference_sites_in_r²SCAN": [{"neighbours": "4 In at 2.13 to 2.23 Å", "Bader_charge_e": -1.29}]}], "structure_in_r²SCAN": {"shape": "One C lies 0.76 Å from a 4-fold site of O, with 1 O at 1.53 Å, 1 W at 1.90 Å and 2 In at 2.39 to 2.42 Å. One W lies on a 6-fold site of In, with 1 C at 1.90 Å and 5 O at 1.95 to 2.04 Å. Those two atoms are 1.90 Å apart. Of the host's other atoms, these have drawn apart: In–O from 2.23 to 2.98 Å. The site of In that holds W is of kind 2 of 2, which has 6 O at 2.13 to 2.23 Å in the perfect crystal.", "largest_force_eV_per_Å": 0.04, "triplet_above_the_closed_shell_at_this_structure_and_k_point_eV": 1.61, "nearest_and_most_shifted_atoms": {"columns": "atom, x, y and z (Å from the defect's middle), Bader charge (e), and initial-state shift (eV; C 1s, In 3d, O 1s and W 4f) from its own site in the perfect crystal, or for one of the defect's own atoms from its reference", "rows": ["C1 0.230 0.223 0.897 -0.58 -2.68", "W2 -0.229 -0.223 -0.896 +2.60 -1.18", "O3 -0.862 -0.844 0.903 -1.08 +3.14", "O4 -1.468 1.185 -1.437 -1.23 +1.87", "O5 1.125 0.873 -1.779 -1.24 +2.19", "O6 0.926 -1.720 -1.412 -1.23 +1.84", "O7 -1.688 -1.421 -1.659 -1.25 +1.82", "In8 2.221 -0.006 2.203 +1.87 +0.79", "In9 -0.343 2.196 2.174 +1.86 +0.95", "O10 1.036 1.268 3.591 -1.27 +0.75", "O11 1.139 -1.532 3.216 -1.27 +0.79", "In12 1.994 2.392 -0.376 +1.90 +1.34", "O13 -1.753 0.909 3.218 -1.27 +0.81", "O14 3.318 1.260 0.754 -1.27 +1.14", "In15 -0.293 2.344 -2.964 +1.94 +1.30", "In16 2.311 -0.645 -2.957 +1.93 +1.22", "In17 -0.288 -2.877 -2.928 +1.93 +1.28"]}, "references": {"C_O(+2)": "One C lies between the sites, with 2 O at 1.28 to 1.31 Å and 2 In at 2.21 to 2.59 Å. A 4-fold site of O is empty, 2.30 Å from the C. Of the host's other atoms, these have drawn apart: In–O from 2.23 to 3.11 Å and O–In from 2.18 to 2.90 Å.", "W_In(+3)": "One W lies on a 6-fold site of In, with 6 O at 1.88 to 2.11 Å. The site of In that holds W is of kind 2 of 2, which has 6 O at 2.13 to 2.23 Å in the perfect crystal."}, "primitive_cell_Å": ["5.0785 5.0785 5.0785", "5.0785 -5.0785 -5.0785", "-5.0785 5.0785 -5.0785"], "supercell_matrix": [[-1, 1, 0], [-1, -1, -2], [-1, -2, -1]], "nearest_image_Å": 14.4}, "run_times": ["r²SCAN relaxation in VASP, with core levels and a triplet's single point, 3 runs (160 atoms): 1,832 to 2,414 s each on 16 vCPUs (AMD EPYC).", "r²SCAN relaxation of the perfect cell in VASP, with core levels and Bader charges (160 atoms): 545 s on 16 vCPUs (AMD EPYC).", "r²SCAN single point in VASP, and its Bader charges in critic2, 4 runs (160 atoms): 526 to 1,185 s each on 16 vCPUs (AMD EPYC, Intel Xeon).", "r²SCAN single points without a core hole and with each, in VASP, from a semilocal warm-up, 4 runs (160 atoms): 1,473 to 5,791 s each on 16 vCPUs (AMD EPYC).", "r²SCAN single points without a core hole and with each, in VASP, from a semilocal warm-up (160 atoms): 2,080 s on 32 vCPUs (Intel Xeon).", "HSE06 single point without a core hole, in VASP, from a semilocal warm-up, 3 runs (160 atoms): 1,614 to 2,297 s each on 16 vCPUs (AMD EPYC, Intel Xeon).", "HSE06 single point with a core hole, in VASP, from a semilocal warm-up, 4 runs (160 atoms): 1,830 to 3,463 s each on 16 vCPUs (AMD EPYC).", "PBEsol single points without a core hole and with each, in VASP, from a semilocal warm-up, 3 runs (160 atoms): 446 to 2,108 s each on 16 vCPUs (AMD EPYC).", "PBEsol single point without a core hole, in VASP, from a semilocal warm-up (160 atoms): 215 s on 16 vCPUs (AMD EPYC)."]}